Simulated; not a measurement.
{"formula": "Ti2Sb", "space_group": "I4/mmm", "property": "altermagnetism and spin splitting", "method": {"name": "r²SCAN", "program": "dft", "known_error": "Its classing of a given order agreed with a second analysis for all 137 antiferromagnets in our tests, so it is as sure as the calculated order and structure."}, "notes": ["The values leave out spin–orbit coupling.", "The remaining notes are on the crystal's structure and ground state.", "r²SCAN can give a metal moments that are too large, or that the real one lacks, and can choose the wrong order."], "caution": "The crystal's structure or ground state is in some doubt; see the notes after the results.", "structure": {"cell": {"a": 3.948, "c": 14.596}, "sites": [["Ti", "4c", 0, 0.5, 0], ["Ti", "4e", 0, 0, 0.1687], ["Sb", "4e", 0, 0, 0.3583]], "relaxed_in": "r²SCAN", "starting_structure": "a calculated one from the Materials Project"}, "values": {"is_altermagnet": false, "largest_spin_moment_within_a_sphere_μB": 0.62}, "ground_state": {"method": "r²SCAN", "program": "dft", "energy_above_hull_meV_per_atom": 0, "magnetic_order": "antiferromagnetic"}, "notes_on_the_results": {"notes": ["In the calculated order, spins are opposed in 1/4 of the Ti1–Ti1 pairs at 2.79 Å and in half at 3.95 Å. An element's sites are numbered as they come in the structure. The real crystal's pattern can be another.", "It isn't an altermagnet, since a translation takes one spin's atoms to the other's, which makes the two spins' bands the same at every k-point. None of the orders that were searched is one.", "The remaining notes are on the crystal's structure and ground state.", "In its magnetic order, a distortion shifts atoms by up to 0.02 Å, which is averaged out in the structure that is given."]}}